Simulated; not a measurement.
{"material": "amorphous Al₀.₅Si₀.₅O₁.₂₇N₀.₃₂ on 4H-SiC", "family": "amorphous insulators on GaN and silicon carbide", "design": {"channel": "4H-SiC", "host": "Al", "guest": "Si", "share": 0.5, "nitrogen": 0.2}, "what": "one periodic stack of amorphous Al₀.₅Si₀.₅O₁.₂₇N₀.₃₂ and 4H-SiC(0001), with two interfaces", "formula": "Al22C120H24N16O65Si142", "method": "Quenched from the melt with the learned potential PET-MAD, and partly relaxed in r²SCAN with the channel's inner planes held. The barriers use this stack's line-up, HSE06 edges for the channel, and dielectric-dependent PBE0 edges for the vibrating glass. The channel is two mirrored halves, whose backs are capped with hydrogen and face each other across a gap.", "check_against_measurements": {"summary": "Barriers for holes were compared with 18 photoemission values from three groups, mostly of simple oxides on GaN. A change of insulator within one group's values was 0.63 eV off, against 1.03 eV for predicting no change, but among the metal oxides alone it was hardly better than predicting no change. Barriers for electrons failed the same check (1.6 eV off, no better than no change), and oxynitrides, the interface's own dipole and the other properties are unchecked.", "properties": {"barrier for holes": {"bar": "missed, with an error in a change of 0.63 eV, where 0.5 was allowed and predicting no change gives 1.03", "least_change_taken_as_resolved": "0.65 eV"}}, "failed": {"barrier for electrons": "an error in a change of 1.63 eV, against a bar of 0.50 and 1.60 for predicting no change"}}, "known_limit": "Against 12 measured cases on GaN and SiC, ten of this method's conduction edges were within about 0.8 eV, as often high as low. MgO's was about 3 eV too low, and that of an oxide of Al and Ti 1.5 eV too high. So a change in the barrier for electrons between insulators was no better than predicting none.", "caveats": ["By our own rule, a cell is partly crystallised if its cations' strongest Bragg peak is over half a perfect crystal's. Glassy ones have 0.15 to 0.4 of it, and some lie between.", "The hybrid's gaps of these glasses can miss those of real films by about 2 eV either way. Silica's is 9.9 eV against a measured 8.9 (Afanas'ev and Stesmans, 2000), and MgO's barriers on GaN are 2.3 eV for holes and 0.1 for electrons, against a measured 1.2 and 2.8 (Supardan and colleagues, 2019)."], "against_photoemission": "This very pair wasn't compared. In the check's Al₂O₃ on 4H-SiC, the insulator's conduction edge over the channel's valence edge is 0.82 eV below one group's measured value, and the barrier for holes is 0.71 eV above one group's measured value. In the check's Al₂Hf₂O₇ on 4H-SiC, the insulator's conduction edge over the channel's valence edge is 0.24 eV below one group's measured value, and the barrier for holes is 1.01 eV above one group's measured value. In the check's SiO₂ on 4H-SiC, the insulator's conduction edge over the channel's valence edge is 0.13 eV above one group's measured value, and the barrier for holes is 0.88 eV above one group's measured value. Nitrogen moves the valence edge, and this design may miss by another amount.", "quench_ps": 13.8, "partly_crystallised": false, "strongest_bragg_peak_of_the_cations": 0.175, "barriers_ev": {"electrons": 1.368, "holes": 2.387}, "r2scan_gap_at_one_k_point_ev": 2.929, "largest_force_left_ev_angstrom": 0.147, "structure_from_learned_potential": {"lattice_angstrom": [[9.228, 5.328, 0.0], [-9.228, 5.328, 0.0], [0.0, 0.0, 46.655]], "sites_fractional": [["Si", 0.9957, 0.495, 0.5889], ["Si", 0.1654, 0.829, 0.586], ["Si", 0.0008, 0.0028, 0.5843], ["Si", 0.1647, 0.3313, 0.5888], ["Si", 0.3357, 0.6664, 0.5883], ["Si", 0.335, 0.165, 0.5873], ["Si", 0.504, 0.5027, 0.5873], ["Si", 0.6702, 0.8342, 0.5892], ["Si", 0.4998, 0.9955, 0.5865], ["Si", 0.6626, 0.3316, 0.5873], ["Si", 0.8314, 0.6679, 0.5874], ["Si", 0.8329, 0.1655, 0.5883], ["C", 0.1653, 0.6616, 0.5747], ["C", 0.3329, 0.9977, 0.5739], ["C", 0.1701, 0.1679, 0.5739], ["C", 0.3334, 0.498, 0.5752], ["C", 0.5021, 0.8315, 0.574], ["C", 0.4978, 0.3331, 0.5735], ["C", 0.6679, 0.6676, 0.5733], ["C", 0.8321, 0.9999, 0.5732], ["C", 0.6659, 0.1656, 0.5746], ["C", 0.8321, 0.5003, 0.5749], ["C", 0.9991, 0.8323, 0.5739], ["C", 0.9992, 0.3325, 0.5743], ["Si", 0.1664, 0.665, 0.5338], ["Si", 0.3334, 0.9997, 0.5333], ["Si", 0.1678, 0.1677, 0.5333], ["Si", 0.3332, 0.4995, 0.5341], ["Si", 0.5008, 0.8329, 0.5337], ["Si", 0.4993, 0.3336, 0.5333], ["Si", 0.6668, 0.667, 0.5334], ["Si", 0.8322, 0.9998, 0.5333], ["Si", 0.6669, 0.1665, 0.5337], ["Si", 0.8331, 0.5001, 0.5339], ["Si", 0.9992, 0.8326, 0.5331], ["Si", 0.9999, 0.3334, 0.5339], ["C", 0.1667, 0.5, 0.52], ["C", 0.3333, 0.8333, 0.52], ["C", 0.1667, 1.0, 0.52], ["C", 0.3333, 0.3333, 0.52], ["C", 0.5, 0.6667, 0.52], ["C", 0.5, 0.1667, 0.52], ["C", 0.6667, 0.5, 0.52], ["C", 0.8333, 0.8333, 0.52], ["C", 0.6667, 1.0, 0.52], ["C", 0.8333, 0.3333, 0.52], ["C", 0.0, 0.6667, 0.52], ["C", 0.0, 0.1667, 0.52], ["Si", 0.1667, 0.5, 0.4794], ["Si", 0.3333, 0.8333, 0.4794], ["Si", 0.1667, 1.0, 0.4794], ["Si", 0.3333, 0.3333, 0.4794], ["Si", 0.5, 0.6667, 0.4794], ["Si", 0.5, 0.1667, 0.4794], ["Si", 0.6667, 0.5, 0.4794], ["Si", 0.8333, 0.8333, 0.4794], ["Si", 0.6667, 1.0, 0.4794], ["Si", 0.8333, 0.3333, 0.4794], ["Si", 0.0, 0.6667, 0.4794], ["Si", 0.0, 0.1667, 0.4794], ["C", 0.1667, 0.6667, 0.4659], ["C", 0.3333, 0.0, 0.4659], ["C", 0.1667, 0.1667, 0.4659], ["C", 0.3333, 0.5, 0.4659], ["C", 0.5, 0.8333, 0.4659], ["C", 0.5, 0.3333, 0.4659], ["C", 0.6667, 0.6667, 0.4659], ["C", 0.8333, 0.0, 0.4659], ["C", 0.6667, 0.1667, 0.4659], ["C", 0.8333, 0.5, 0.4659], ["C", 0.0, 0.8333, 0.4659], ["C", 0.0, 0.3333, 0.4659], ["Si", 0.1667, 0.6667, 0.4255], ["Si", 0.3333, 0.0, 0.4255], ["Si", 0.1667, 0.1667, 0.4255], ["Si", 0.3333, 0.5, 0.4255], ["Si", 0.5, 0.8333, 0.4255], ["Si", 0.5, 0.3333, 0.4255], ["Si", 0.6667, 0.6667, 0.4255], ["Si", 0.8333, 0.0, 0.4255], ["Si", 0.6667, 0.1667, 0.4255], ["Si", 0.8333, 0.5, 0.4255], ["Si", 0.0, 0.8333, 0.4255], ["Si", 0.0, 0.3333, 0.4255], ["C", 1.0, 0.5, 0.4121], ["C", 0.1667, 0.8333, 0.4121], ["C", 0.0, 0.0, 0.4121], ["C", 0.1667, 0.3333, 0.4121], ["C", 0.3333, 0.6667, 0.4121], ["C", 0.3333, 0.1667, 0.4121], ["C", 0.5, 0.5, 0.4121], ["C", 0.6667, 0.8333, 0.4121], ["C", 0.5, 1.0, 0.4121], ["C", 0.6667, 0.3333, 0.4121], ["C", 0.8333, 0.6667, 0.4121], ["C", 0.8333, 0.1667, 0.4121], ["Si", 1.0, 0.5, 0.3715], ["Si", 0.1667, 0.8333, 0.3715], ["Si", 0.0, 0.0, 0.3715], ["Si", 0.1667, 0.3333, 0.3715], ["Si", 0.3333, 0.6667, 0.3715], ["Si", 0.3333, 0.1667, 0.3715], ["Si", 0.5, 0.5, 0.3715], ["Si", 0.6667, 0.8333, 0.3715], ["Si", 0.5, 1.0, 0.3715], ["Si", 0.6667, 0.3333, 0.3715], ["Si", 0.8333, 0.6667, 0.3715], ["Si", 0.8333, 0.1667, 0.3715], ["C", 0.1667, 0.6667, 0.358], ["C", 0.3333, 0.0, 0.358], ["C", 0.1667, 0.1667, 0.358], ["C", 0.3333, 0.5, 0.358], ["C", 0.5, 0.8333, 0.358], ["C", 0.5, 0.3333, 0.358], ["C", 0.6667, 0.6667, 0.358], ["C", 0.8333, 0.0, 0.358], ["C", 0.6667, 0.1667, 0.358], ["C", 0.8333, 0.5, 0.358], ["C", 0.0, 0.8333, 0.358], ["C", 0.0, 0.3333, 0.358], ["H", 0.1667, 0.6667, 0.3351], ["H", 0.3333, 0.0, 0.3351], ["H", 0.1667, 0.1667, 0.3351], ["H", 0.3333, 0.5, 0.3351], ["H", 0.5, 0.8333, 0.3351], ["H", 0.5, 0.3333, 0.3351], ["H", 0.6667, 0.6667, 0.3351], ["H", 0.8333, 0.0, 0.3351], ["H", 0.6667, 0.1667, 0.3351], ["H", 0.8333, 0.5, 0.3351], ["H", 0.0, 0.8333, 0.3351], ["H", 0.0, 0.3333, 0.3351], ["Si", 0.0002, 0.5058, 0.9991], ["Si", 0.1671, 0.8433, 0.0002], ["Si", 0.0022, 0.0081, 0.0022], ["Si", 0.1669, 0.341, 0.9993], ["Si", 0.3312, 0.6703, 0.0025], ["Si", 0.337, 0.1823, 0.9984], ["Si", 0.5064, 0.5093, 0.9997], ["Si", 0.6658, 0.8353, 0.0007], ["Si", 0.5028, 0.007, 0.9997], ["Si", 0.6603, 0.3328, 0.9973], ["Si", 0.8341, 0.6775, 0.9983], ["Si", 0.8383, 0.1718, 0.0014], ["C", 0.1658, 0.6744, 0.0137], ["C", 0.3355, 0.0103, 0.0121], ["C", 0.1678, 0.1742, 0.0132], ["C", 0.3347, 0.504, 0.0133], ["C", 0.5003, 0.8379, 0.0137], ["C", 0.5017, 0.3406, 0.0138], ["C", 0.6693, 0.6735, 0.014], ["C", 0.8325, 0.0014, 0.014], ["C", 0.6701, 0.1727, 0.0128], ["C", 0.8305, 0.5048, 0.0105], ["C", 0.0005, 0.8398, 0.014], ["C", 0.0015, 0.3403, 0.0142], ["Si", 0.1661, 0.668, 0.0541], ["Si", 0.3338, 0.0024, 0.0533], ["Si", 0.1674, 0.1683, 0.054], ["Si", 0.3333, 0.4999, 0.0539], ["Si", 0.5002, 0.8342, 0.0542], ["Si", 0.5005, 0.3344, 0.0537], ["Si", 0.6672, 0.6674, 0.0541], ["Si", 0.833, 0.9996, 0.0545], ["Si", 0.6673, 0.1685, 0.0536], ["Si", 0.8321, 0.5004, 0.0526], ["Si", 0.9997, 0.834, 0.0543], ["Si", 0.0003, 0.3349, 0.0541], ["C", 0.1667, 0.5, 0.0673], ["C", 0.3333, 0.8333, 0.0673], ["C", 0.1667, 1.0, 0.0673], ["C", 0.3333, 0.3333, 0.0673], ["C", 0.5, 0.6667, 0.0673], ["C", 0.5, 0.1667, 0.0673], ["C", 0.6667, 0.5, 0.0673], ["C", 0.8333, 0.8333, 0.0673], ["C", 0.6667, 1.0, 0.0673], ["C", 0.8333, 0.3333, 0.0673], ["C", 0.0, 0.6667, 0.0673], ["C", 0.0, 0.1667, 0.0673], ["Si", 0.1667, 0.5, 0.1079], ["Si", 0.3333, 0.8333, 0.1079], ["Si", 0.1667, 1.0, 0.1079], ["Si", 0.3333, 0.3333, 0.1079], ["Si", 0.5, 0.6667, 0.1079], ["Si", 0.5, 0.1667, 0.1079], ["Si", 0.6667, 0.5, 0.1079], ["Si", 0.8333, 0.8333, 0.1079], ["Si", 0.6667, 1.0, 0.1079], ["Si", 0.8333, 0.3333, 0.1079], ["Si", 0.0, 0.6667, 0.1079], ["Si", 0.0, 0.1667, 0.1079], ["C", 0.1667, 0.6667, 0.1215], ["C", 0.3333, 0.0, 0.1215], ["C", 0.1667, 0.1667, 0.1215], ["C", 0.3333, 0.5, 0.1215], ["C", 0.5, 0.8333, 0.1215], ["C", 0.5, 0.3333, 0.1215], ["C", 0.6667, 0.6667, 0.1215], ["C", 0.8333, 0.0, 0.1215], ["C", 0.6667, 0.1667, 0.1215], ["C", 0.8333, 0.5, 0.1215], ["C", 0.0, 0.8333, 0.1215], ["C", 0.0, 0.3333, 0.1215], ["Si", 0.1667, 0.6667, 0.1619], ["Si", 0.3333, 0.0, 0.1619], ["Si", 0.1667, 0.1667, 0.1619], ["Si", 0.3333, 0.5, 0.1619], ["Si", 0.5, 0.8333, 0.1619], ["Si", 0.5, 0.3333, 0.1619], ["Si", 0.6667, 0.6667, 0.1619], ["Si", 0.8333, 0.0, 0.1619], ["Si", 0.6667, 0.1667, 0.1619], ["Si", 0.8333, 0.5, 0.1619], ["Si", 0.0, 0.8333, 0.1619], ["Si", 0.0, 0.3333, 0.1619], ["C", 1.0, 0.5, 0.1753], ["C", 0.1667, 0.8333, 0.1753], ["C", 0.0, 0.0, 0.1753], ["C", 0.1667, 0.3333, 0.1753], ["C", 0.3333, 0.6667, 0.1753], ["C", 0.3333, 0.1667, 0.1753], ["C", 0.5, 0.5, 0.1753], ["C", 0.6667, 0.8333, 0.1753], ["C", 0.5, 1.0, 0.1753], ["C", 0.6667, 0.3333, 0.1753], ["C", 0.8333, 0.6667, 0.1753], ["C", 0.8333, 0.1667, 0.1753], ["Si", 1.0, 0.5, 0.2159], ["Si", 0.1667, 0.8333, 0.2159], ["Si", 0.0, 0.0, 0.2159], ["Si", 0.1667, 0.3333, 0.2159], ["Si", 0.3333, 0.6667, 0.2159], ["Si", 0.3333, 0.1667, 0.2159], ["Si", 0.5, 0.5, 0.2159], ["Si", 0.6667, 0.8333, 0.2159], ["Si", 0.5, 1.0, 0.2159], ["Si", 0.6667, 0.3333, 0.2159], ["Si", 0.8333, 0.6667, 0.2159], ["Si", 0.8333, 0.1667, 0.2159], ["C", 0.1667, 0.6667, 0.2294], ["C", 0.3333, 0.0, 0.2294], ["C", 0.1667, 0.1667, 0.2294], ["C", 0.3333, 0.5, 0.2294], ["C", 0.5, 0.8333, 0.2294], ["C", 0.5, 0.3333, 0.2294], ["C", 0.6667, 0.6667, 0.2294], ["C", 0.8333, 0.0, 0.2294], ["C", 0.6667, 0.1667, 0.2294], ["C", 0.8333, 0.5, 0.2294], ["C", 0.0, 0.8333, 0.2294], ["C", 0.0, 0.3333, 0.2294], ["H", 0.1667, 0.6667, 0.2523], ["H", 0.3333, 0.0, 0.2523], ["H", 0.1667, 0.1667, 0.2523], ["H", 0.3333, 0.5, 0.2523], ["H", 0.5, 0.8333, 0.2523], ["H", 0.5, 0.3333, 0.2523], ["H", 0.6667, 0.6667, 0.2523], ["H", 0.8333, 0.0, 0.2523], ["H", 0.6667, 0.1667, 0.2523], ["H", 0.8333, 0.5, 0.2523], ["H", 0.0, 0.8333, 0.2523], ["H", 0.0, 0.3333, 0.2523], ["Al", 0.1702, 0.5162, 0.9483], ["Al", 0.0296, 0.7106, 0.833], ["O", 0.7606, 0.9506, 0.7257], ["O", 0.9751, 0.2065, 0.722], ["O", 0.5191, 0.3985, 0.9151], ["N", 0.1166, 0.9722, 0.7127], ["N", 0.8008, 0.1124, 0.7716], ["Si", 0.6867, 0.7798, 0.7418], ["O", 0.4935, 0.0685, 0.8648], ["O", 0.5826, 0.9424, 0.6748], ["Al", 0.6633, 0.9444, 0.7905], ["Si", 0.4962, 0.3569, 0.9486], ["O", 0.362, 0.6834, 0.8679], ["O", 0.8622, 0.1571, 0.9672], ["O", 0.4229, 0.1956, 0.7155], ["N", 0.9963, 0.827, 0.8052], ["N", 0.344, 0.5881, 0.8178], ["O", 0.3303, 0.6697, 0.9667], ["N", 0.6437, 0.3365, 0.6231], ["Si", 0.3675, 0.0241, 0.8889], ["O", 0.238, 0.6778, 0.764], ["Al", 0.3166, 0.7228, 0.7984], ["O", 0.9763, 0.1682, 0.9169], ["O", 0.7185, 0.0401, 0.8233], ["O", 0.7363, 0.1815, 0.7055], ["O", 0.0216, 0.8808, 0.9174], ["Si", 0.8948, 0.0811, 0.7472], ["O", 0.4274, 0.9653, 0.7258], ["O", 0.3432, 0.4305, 0.711], ["Si", 0.9134, 0.3114, 0.7094], ["Al", 0.5028, 0.6718, 0.6393], ["O", 0.8254, 0.6772, 0.6241], ["O", 0.9783, 0.4837, 0.6241], ["O", 0.8064, 0.7412, 0.7279], ["O", 0.0301, 0.7684, 0.8668], ["O", 0.7137, 0.454, 0.8678], ["Al", 0.2385, 0.158, 0.8475], ["O", 0.292, 0.8518, 0.8967], ["N", 0.5101, 0.9979, 0.9637], ["O", 0.1454, 0.8577, 0.9653], ["Si", 0.0075, 0.1819, 0.9504], ["O", 0.7272, 0.277, 0.8248], ["O", 0.4432, 0.1127, 0.9185], ["O", 0.1587, 0.8163, 0.6205], ["O", 0.9621, 0.4462, 0.7297], ["Si", 0.9851, 0.845, 0.7337], ["N", 0.6773, 0.8239, 0.626], ["O", 0.2726, 0.6514, 0.7131], ["Al", 0.9927, 0.1635, 0.6387], ["O", 0.0386, 0.7312, 0.7397], ["O", 0.2118, 0.8004, 0.8145], ["O", 0.6444, 0.8176, 0.9643], ["Si", 0.4944, 0.2425, 0.6427], ["O", 0.3544, 0.6712, 0.6229], ["O", 0.9951, 0.0097, 0.6196], ["Si", 0.1883, 0.9333, 0.799], ["N", 0.1516, 0.339, 0.9621], ["Si", 0.7337, 0.8469, 0.8771], ["Al", 0.6814, 0.5041, 0.6421], ["Al", 0.4061, 0.7975, 0.7438], ["O", 0.6262, 0.7637, 0.8499], ["O", 0.5149, 0.1338, 0.6665], ["Al", 0.1841, 0.4071, 0.821], ["O", 0.6882, 0.7086, 0.9027], ["O", 0.8023, 0.4959, 0.6669], ["O", 0.4959, 0.9883, 0.6217], ["Al", 0.7545, 0.0153, 0.69], ["O", 0.3489, 0.1598, 0.6231], ["N", 0.5148, 0.7103, 0.7328], ["Si", 0.074, 0.0229, 0.6818], ["Si", 0.4508, 0.6281, 0.8483], ["O", 0.2083, 0.1789, 0.6739], ["O", 0.2579, 0.0777, 0.8175], ["O", 0.0126, 0.022, 0.9643], ["O", 0.2521, 0.9752, 0.7674], ["N", 0.2244, 0.0515, 0.8785], ["Si", 0.4736, 0.9666, 0.6552], ["Al", 0.8401, 0.2231, 0.804], ["O", 0.1887, 0.2814, 0.8424], ["Si", 0.9455, 0.4914, 0.658], ["Al", 0.5448, 0.1288, 0.7056], ["Al", 0.2909, 0.0232, 0.7319], ["O", 0.8196, 0.2668, 0.8707], ["N", 0.5319, 0.5185, 0.9633], ["Al", 0.8565, 0.8612, 0.6396], ["O", 0.7175, 0.9931, 0.8817], ["N", 0.8455, 0.7222, 0.9618], ["Al", 0.1128, 0.6167, 0.7351], ["O", 0.843, 0.1626, 0.6231], ["N", 0.9123, 0.0211, 0.6706], ["Si", 0.1451, 0.8043, 0.6544], ["O", 0.1984, 0.578, 0.9138], ["O", 0.3088, 0.885, 0.6667], ["N", 0.7134, 0.8014, 0.7796], ["O", 0.4687, 0.498, 0.8616], ["Si", 0.3972, 0.6006, 0.7065], ["O", 0.4792, 0.8649, 0.7814], ["O", 0.4719, 0.6415, 0.6752], ["O", 0.3441, 0.2212, 0.9638], ["Si", 0.0075, 0.8596, 0.9507], ["Al", 0.8263, 0.1617, 0.9005], ["Si", 0.8914, 0.8679, 0.786], ["Al", 0.3655, 0.3025, 0.6931], ["Si", 0.8068, 0.3969, 0.851], ["O", 0.0769, 0.6476, 0.6687], ["Al", 0.4889, 0.8287, 0.9517], ["O", 0.0414, 0.8782, 0.661], ["O", 0.0221, 0.5139, 0.9649], ["O", 0.5043, 0.3648, 0.6657], ["Si", 0.5737, 0.1447, 0.9412], ["Si", 0.0501, 0.9076, 0.8832], ["O", 0.0208, 0.347, 0.8055], ["Al", 0.6615, 0.1021, 0.8529], ["O", 0.712, 0.1721, 0.9238], ["O", 0.952, 0.527, 0.8375], ["N", 0.6164, 0.3008, 0.9611], ["O", 0.4771, 0.7803, 0.917], ["Al", 0.5976, 0.5017, 0.8848], ["O", 0.96, 0.3633, 0.6759], ["O", 0.527, 0.5247, 0.6231], ["N", 0.9802, 0.9809, 0.7583], ["Al", 0.6724, 0.6827, 0.9437], ["O", 0.1461, 0.31, 0.6234], ["O", 0.9089, 0.9221, 0.8722], ["Si", 0.3275, 0.7207, 0.899]]}, "structure_after_r2scan": {"lattice_angstrom": [[9.228, 5.328, 0.0], [-9.228, 5.328, 0.0], [0.0, 0.0, 46.655]], "sites_fractional": [["Si", 0.996, 0.4928, 0.5887], ["Si", 0.1651, 0.8263, 0.5859], ["Si", 0.0013, 0.9998, 0.5841], ["Si", 0.1646, 0.3283, 0.5887], ["Si", 0.3355, 0.6637, 0.5881], ["Si", 0.3352, 0.1621, 0.587], ["Si", 0.5033, 0.499, 0.5869], ["Si", 0.67, 0.8308, 0.5889], ["Si", 0.4997, 0.993, 0.5862], ["Si", 0.6628, 0.3281, 0.587], ["Si", 0.8315, 0.6647, 0.5868], ["Si", 0.8339, 0.1631, 0.588], ["C", 0.1654, 0.6596, 0.5747], ["C", 0.3326, 0.9946, 0.5738], ["C", 0.1702, 0.1652, 0.5738], ["C", 0.3328, 0.4953, 0.5751], ["C", 0.5019, 0.8293, 0.5739], ["C", 0.498, 0.3302, 0.5733], ["C", 0.6674, 0.6644, 0.5731], ["C", 0.8325, 0.9972, 0.5732], ["C", 0.6663, 0.1624, 0.5745], ["C", 0.8323, 0.4971, 0.5748], ["C", 0.9994, 0.8299, 0.5737], ["C", 0.9997, 0.3308, 0.5742], ["Si", 0.1664, 0.6647, 0.5338], ["Si", 0.3333, 0.9995, 0.5333], ["Si", 0.168, 0.1675, 0.5333], ["Si", 0.333, 0.4991, 0.534], ["Si", 0.5009, 0.8328, 0.5336], ["Si", 0.4992, 0.3333, 0.5332], ["Si", 0.6668, 0.6667, 0.5332], ["Si", 0.832, 0.9994, 0.5332], ["Si", 0.667, 0.1662, 0.5337], ["Si", 0.8331, 0.4999, 0.5338], ["Si", 0.9992, 0.8324, 0.533], ["Si", 1.0, 0.3334, 0.5338], ["C", 0.1667, 0.5, 0.52], ["C", 0.3333, 0.8333, 0.52], ["C", 0.1667, 1.0, 0.52], ["C", 0.3333, 0.3333, 0.52], ["C", 0.5, 0.6667, 0.52], ["C", 0.5, 0.1667, 0.52], ["C", 0.6667, 0.5, 0.52], ["C", 0.8333, 0.8333, 0.52], ["C", 0.6667, 1.0, 0.52], ["C", 0.8333, 0.3333, 0.52], ["C", 0.0, 0.6667, 0.52], ["C", 0.0, 0.1667, 0.52], ["Si", 0.1667, 0.5, 0.4794], ["Si", 0.3333, 0.8333, 0.4794], ["Si", 0.1667, 1.0, 0.4794], ["Si", 0.3333, 0.3333, 0.4794], ["Si", 0.5, 0.6667, 0.4794], ["Si", 0.5, 0.1667, 0.4794], ["Si", 0.6667, 0.5, 0.4794], ["Si", 0.8333, 0.8333, 0.4794], ["Si", 0.6667, 1.0, 0.4794], ["Si", 0.8333, 0.3333, 0.4794], ["Si", 0.0, 0.6667, 0.4794], ["Si", 0.0, 0.1667, 0.4794], ["C", 0.1667, 0.6667, 0.4659], ["C", 0.3333, 0.0, 0.4659], ["C", 0.1667, 0.1667, 0.4659], ["C", 0.3333, 0.5, 0.4659], ["C", 0.5, 0.8333, 0.4659], ["C", 0.5, 0.3333, 0.4659], ["C", 0.6667, 0.6667, 0.4659], ["C", 0.8333, 0.0, 0.4659], ["C", 0.6667, 0.1667, 0.4659], ["C", 0.8333, 0.5, 0.4659], ["C", 0.0, 0.8333, 0.4659], ["C", 0.0, 0.3333, 0.4659], ["Si", 0.1667, 0.6667, 0.4255], ["Si", 0.3333, 0.0, 0.4255], ["Si", 0.1667, 0.1667, 0.4255], ["Si", 0.3333, 0.5, 0.4255], ["Si", 0.5, 0.8333, 0.4255], ["Si", 0.5, 0.3333, 0.4255], ["Si", 0.6667, 0.6667, 0.4255], ["Si", 0.8333, 0.0, 0.4255], ["Si", 0.6667, 0.1667, 0.4255], ["Si", 0.8333, 0.5, 0.4255], ["Si", 0.0, 0.8333, 0.4255], ["Si", 0.0, 0.3333, 0.4255], ["C", 1.0, 0.5, 0.4121], ["C", 0.1667, 0.8333, 0.4121], ["C", 0.0, 0.0, 0.4121], ["C", 0.1667, 0.3333, 0.4121], ["C", 0.3333, 0.6667, 0.4121], ["C", 0.3333, 0.1667, 0.4121], ["C", 0.5, 0.5, 0.4121], ["C", 0.6667, 0.8333, 0.4121], ["C", 0.5, 1.0, 0.4121], ["C", 0.6667, 0.3333, 0.4121], ["C", 0.8333, 0.6667, 0.4121], ["C", 0.8333, 0.1667, 0.4121], ["Si", 1.0, 0.5, 0.3715], ["Si", 0.1667, 0.8333, 0.3715], ["Si", 0.0, 0.0, 0.3715], ["Si", 0.1667, 0.3333, 0.3715], ["Si", 0.3333, 0.6667, 0.3715], ["Si", 0.3333, 0.1667, 0.3715], ["Si", 0.5, 0.5, 0.3715], ["Si", 0.6667, 0.8333, 0.3715], ["Si", 0.5, 1.0, 0.3715], ["Si", 0.6667, 0.3333, 0.3715], ["Si", 0.8333, 0.6667, 0.3715], ["Si", 0.8333, 0.1667, 0.3715], ["C", 0.1667, 0.6667, 0.358], ["C", 0.3333, 0.0, 0.358], ["C", 0.1667, 0.1667, 0.358], ["C", 0.3333, 0.5, 0.358], ["C", 0.5, 0.8333, 0.358], ["C", 0.5, 0.3333, 0.358], ["C", 0.6667, 0.6667, 0.358], ["C", 0.8333, 0.0, 0.358], ["C", 0.6667, 0.1667, 0.358], ["C", 0.8333, 0.5, 0.358], ["C", 0.0, 0.8333, 0.358], ["C", 0.0, 0.3333, 0.358], ["H", 0.1667, 0.6667, 0.3351], ["H", 0.3333, 0.0, 0.3351], ["H", 0.1667, 0.1667, 0.3351], ["H", 0.3333, 0.5, 0.3351], ["H", 0.5, 0.8333, 0.3351], ["H", 0.5, 0.3333, 0.3351], ["H", 0.6667, 0.6667, 0.3351], ["H", 0.8333, 0.0, 0.3351], ["H", 0.6667, 0.1667, 0.3351], ["H", 0.8333, 0.5, 0.3351], ["H", 0.0, 0.8333, 0.3351], ["H", 0.0, 0.3333, 0.3351], ["Si", 0.9997, 0.502, 0.999], ["Si", 0.1662, 0.8393, 0.0005], ["Si", 0.0011, 0.0042, 0.0023], ["Si", 0.1653, 0.3366, 0.9993], ["Si", 0.3298, 0.6662, 0.0024], ["Si", 0.3355, 0.1773, 0.9988], ["Si", 0.5048, 0.5047, 0.9999], ["Si", 0.665, 0.8313, 0.001], ["Si", 0.5013, 0.0022, 0.9995], ["Si", 0.6595, 0.3279, 0.9974], ["Si", 0.8333, 0.6729, 0.9986], ["Si", 0.8375, 0.1677, 0.0012], ["C", 0.165, 0.6707, 0.0136], ["C", 0.3348, 0.0061, 0.0122], ["C", 0.1666, 0.1703, 0.0133], ["C", 0.3334, 0.5004, 0.0132], ["C", 0.499, 0.8337, 0.0137], ["C", 0.501, 0.3365, 0.0139], ["C", 0.6681, 0.6694, 0.0141], ["C", 0.8317, 0.998, 0.0139], ["C", 0.669, 0.1678, 0.0127], ["C", 0.8299, 0.5002, 0.0105], ["C", 0.9997, 0.8365, 0.0141], ["C", 0.0, 0.3365, 0.0142], ["Si", 0.1661, 0.6677, 0.054], ["Si", 0.3337, 0.002, 0.0533], ["Si", 0.1673, 0.168, 0.0539], ["Si", 0.3332, 0.4995, 0.0538], ["Si", 0.5, 0.8338, 0.0542], ["Si", 0.5004, 0.3342, 0.0538], ["Si", 0.6672, 0.6671, 0.0541], ["Si", 0.8328, 0.9991, 0.0544], ["Si", 0.6674, 0.1682, 0.0535], ["Si", 0.832, 0.5, 0.0526], ["Si", 0.9996, 0.8338, 0.0543], ["Si", 0.0001, 0.3345, 0.054], ["C", 0.1667, 0.5, 0.0673], ["C", 0.3333, 0.8333, 0.0673], ["C", 0.1667, 1.0, 0.0673], ["C", 0.3333, 0.3333, 0.0673], ["C", 0.5, 0.6667, 0.0673], ["C", 0.5, 0.1667, 0.0673], ["C", 0.6667, 0.5, 0.0673], ["C", 0.8333, 0.8333, 0.0673], ["C", 0.6667, 1.0, 0.0673], ["C", 0.8333, 0.3333, 0.0673], ["C", 0.0, 0.6667, 0.0673], ["C", 0.0, 0.1667, 0.0673], ["Si", 0.1667, 0.5, 0.1079], ["Si", 0.3333, 0.8333, 0.1079], ["Si", 0.1667, 1.0, 0.1079], ["Si", 0.3333, 0.3333, 0.1079], ["Si", 0.5, 0.6667, 0.1079], ["Si", 0.5, 0.1667, 0.1079], ["Si", 0.6667, 0.5, 0.1079], ["Si", 0.8333, 0.8333, 0.1079], ["Si", 0.6667, 1.0, 0.1079], ["Si", 0.8333, 0.3333, 0.1079], ["Si", 0.0, 0.6667, 0.1079], ["Si", 0.0, 0.1667, 0.1079], ["C", 0.1667, 0.6667, 0.1215], ["C", 0.3333, 0.0, 0.1215], ["C", 0.1667, 0.1667, 0.1215], ["C", 0.3333, 0.5, 0.1215], ["C", 0.5, 0.8333, 0.1215], ["C", 0.5, 0.3333, 0.1215], ["C", 0.6667, 0.6667, 0.1215], ["C", 0.8333, 0.0, 0.1215], ["C", 0.6667, 0.1667, 0.1215], ["C", 0.8333, 0.5, 0.1215], ["C", 0.0, 0.8333, 0.1215], ["C", 0.0, 0.3333, 0.1215], ["Si", 0.1667, 0.6667, 0.1619], ["Si", 0.3333, 0.0, 0.1619], ["Si", 0.1667, 0.1667, 0.1619], ["Si", 0.3333, 0.5, 0.1619], ["Si", 0.5, 0.8333, 0.1619], ["Si", 0.5, 0.3333, 0.1619], ["Si", 0.6667, 0.6667, 0.1619], ["Si", 0.8333, 0.0, 0.1619], ["Si", 0.6667, 0.1667, 0.1619], ["Si", 0.8333, 0.5, 0.1619], ["Si", 0.0, 0.8333, 0.1619], ["Si", 0.0, 0.3333, 0.1619], ["C", 1.0, 0.5, 0.1753], ["C", 0.1667, 0.8333, 0.1753], ["C", 0.0, 0.0, 0.1753], ["C", 0.1667, 0.3333, 0.1753], ["C", 0.3333, 0.6667, 0.1753], ["C", 0.3333, 0.1667, 0.1753], ["C", 0.5, 0.5, 0.1753], ["C", 0.6667, 0.8333, 0.1753], ["C", 0.5, 1.0, 0.1753], ["C", 0.6667, 0.3333, 0.1753], ["C", 0.8333, 0.6667, 0.1753], ["C", 0.8333, 0.1667, 0.1753], ["Si", 1.0, 0.5, 0.2159], ["Si", 0.1667, 0.8333, 0.2159], ["Si", 0.0, 0.0, 0.2159], ["Si", 0.1667, 0.3333, 0.2159], ["Si", 0.3333, 0.6667, 0.2159], ["Si", 0.3333, 0.1667, 0.2159], ["Si", 0.5, 0.5, 0.2159], ["Si", 0.6667, 0.8333, 0.2159], ["Si", 0.5, 1.0, 0.2159], ["Si", 0.6667, 0.3333, 0.2159], ["Si", 0.8333, 0.6667, 0.2159], ["Si", 0.8333, 0.1667, 0.2159], ["C", 0.1667, 0.6667, 0.2294], ["C", 0.3333, 0.0, 0.2294], ["C", 0.1667, 0.1667, 0.2294], ["C", 0.3333, 0.5, 0.2294], ["C", 0.5, 0.8333, 0.2294], ["C", 0.5, 0.3333, 0.2294], ["C", 0.6667, 0.6667, 0.2294], ["C", 0.8333, 0.0, 0.2294], ["C", 0.6667, 0.1667, 0.2294], ["C", 0.8333, 0.5, 0.2294], ["C", 0.0, 0.8333, 0.2294], ["C", 0.0, 0.3333, 0.2294], ["H", 0.1667, 0.6667, 0.2523], ["H", 0.3333, 0.0, 0.2523], ["H", 0.1667, 0.1667, 0.2523], ["H", 0.3333, 0.5, 0.2523], ["H", 0.5, 0.8333, 0.2523], ["H", 0.5, 0.3333, 0.2523], ["H", 0.6667, 0.6667, 0.2523], ["H", 0.8333, 0.0, 0.2523], ["H", 0.6667, 0.1667, 0.2523], ["H", 0.8333, 0.5, 0.2523], ["H", 0.0, 0.8333, 0.2523], ["H", 0.0, 0.3333, 0.2523], ["Al", 0.1688, 0.509, 0.9484], ["Al", 0.0284, 0.7004, 0.8329], ["O", 0.7591, 0.9426, 0.7253], ["O", 0.9731, 0.1972, 0.722], ["O", 0.5172, 0.3891, 0.9153], ["N", 0.116, 0.9637, 0.7125], ["N", 0.7991, 0.101, 0.7719], ["Si", 0.6865, 0.7718, 0.7415], ["O", 0.491, 0.0579, 0.8647], ["O", 0.5826, 0.9371, 0.6745], ["Al", 0.6613, 0.933, 0.7909], ["Si", 0.4944, 0.349, 0.9489], ["O", 0.3616, 0.6743, 0.8679], ["O", 0.8626, 0.1516, 0.9671], ["O", 0.422, 0.1862, 0.7153], ["N", 0.9955, 0.8174, 0.805], ["N", 0.3435, 0.5762, 0.8178], ["O", 0.3287, 0.6633, 0.9666], ["N", 0.6446, 0.3313, 0.6229], ["Si", 0.3659, 0.0141, 0.889], ["O", 0.2373, 0.6665, 0.764], ["Al", 0.3153, 0.7109, 0.7985], ["O", 0.9757, 0.1604, 0.9169], ["O", 0.7158, 0.0286, 0.8236], ["O", 0.7356, 0.1737, 0.7054], ["O", 0.0202, 0.8714, 0.9176], ["Si", 0.8926, 0.0711, 0.7472], ["O", 0.4269, 0.9564, 0.7259], ["O", 0.3439, 0.4223, 0.7107], ["Si", 0.913, 0.3034, 0.7093], ["Al", 0.5029, 0.6659, 0.6388], ["O", 0.8265, 0.6723, 0.6237], ["O", 0.978, 0.4792, 0.6239], ["O", 0.8061, 0.7333, 0.7275], ["O", 0.0285, 0.7575, 0.8669], ["O", 0.7106, 0.443, 0.8677], ["Al", 0.2388, 0.1472, 0.8475], ["O", 0.2909, 0.8421, 0.8968], ["N", 0.5091, 0.9905, 0.9635], ["O", 0.1442, 0.8517, 0.9655], ["Si", 0.008, 0.1765, 0.9504], ["O", 0.7248, 0.2654, 0.8248], ["O", 0.4422, 0.1041, 0.9184], ["O", 0.1576, 0.8116, 0.6204], ["O", 0.9619, 0.4377, 0.7297], ["Si", 0.985, 0.8356, 0.7334], ["N", 0.6768, 0.82, 0.6258], ["O", 0.2721, 0.6417, 0.7129], ["Al", 0.9933, 0.1584, 0.6383], ["O", 0.0384, 0.7217, 0.7394], ["O", 0.2098, 0.7889, 0.8141], ["O", 0.6432, 0.8104, 0.9646], ["Si", 0.4956, 0.2369, 0.6423], ["O", 0.3552, 0.6671, 0.6227], ["O", 0.9946, 0.0043, 0.6194], ["Si", 0.1875, 0.9229, 0.7989], ["N", 0.1517, 0.3332, 0.9621], ["Si", 0.7322, 0.8365, 0.8774], ["Al", 0.6824, 0.4988, 0.6417], ["Al", 0.4047, 0.7873, 0.7438], ["O", 0.6251, 0.7534, 0.8502], ["O", 0.5149, 0.1275, 0.6663], ["Al", 0.1823, 0.3966, 0.8217], ["O", 0.6862, 0.6988, 0.903], ["O", 0.8024, 0.4901, 0.6668], ["O", 0.4957, 0.9842, 0.6215], ["Al", 0.7542, 0.0083, 0.6896], ["O", 0.3503, 0.1554, 0.6228], ["N", 0.5144, 0.7016, 0.7323], ["Si", 0.0737, 0.016, 0.6817], ["Si", 0.4497, 0.6179, 0.8484], ["O", 0.2089, 0.1713, 0.6737], ["O", 0.2574, 0.0673, 0.8173], ["O", 0.0123, 0.016, 0.9641], ["O", 0.2508, 0.965, 0.7672], ["N", 0.2227, 0.0403, 0.8785], ["Si", 0.4732, 0.9608, 0.6548], ["Al", 0.8384, 0.2107, 0.8044], ["O", 0.1879, 0.2698, 0.8425], ["Si", 0.9453, 0.4852, 0.6578], ["Al", 0.5435, 0.1193, 0.7055], ["Al", 0.2899, 0.0139, 0.7318], ["O", 0.8178, 0.2567, 0.8706], ["N", 0.5306, 0.5106, 0.9635], ["Al", 0.8557, 0.8554, 0.6391], ["O", 0.7175, 0.9837, 0.8817], ["N", 0.8446, 0.7161, 0.9621], ["Al", 0.113, 0.6077, 0.7351], ["O", 0.8444, 0.1591, 0.6228], ["N", 0.9125, 0.0147, 0.6704], ["Si", 0.1444, 0.7983, 0.6541], ["O", 0.1982, 0.5692, 0.9138], ["O", 0.3084, 0.8794, 0.6663], ["N", 0.7137, 0.7936, 0.7791], ["O", 0.4676, 0.4882, 0.8619], ["Si", 0.3971, 0.5921, 0.7061], ["O", 0.4777, 0.853, 0.7814], ["O", 0.4723, 0.6344, 0.6749], ["O", 0.3424, 0.2145, 0.9641], ["Si", 0.0061, 0.8524, 0.951], ["Al", 0.8252, 0.1529, 0.9006], ["Si", 0.891, 0.8592, 0.786], ["Al", 0.3666, 0.2945, 0.6927], ["Si", 0.8039, 0.386, 0.8509], ["O", 0.0768, 0.6416, 0.6685], ["Al", 0.4881, 0.8211, 0.9517], ["O", 0.04, 0.8711, 0.6609], ["O", 0.0215, 0.5086, 0.9648], ["O", 0.5056, 0.3581, 0.6655], ["Si", 0.5729, 0.1372, 0.9412], ["Si", 0.0486, 0.8965, 0.8834], ["O", 0.0194, 0.3342, 0.8058], ["Al", 0.6593, 0.0914, 0.8531], ["O", 0.7109, 0.1638, 0.9237], ["O", 0.9486, 0.5162, 0.8372], ["N", 0.614, 0.2923, 0.9612], ["O", 0.4774, 0.7729, 0.917], ["Al", 0.596, 0.4916, 0.8851], ["O", 0.9594, 0.3564, 0.6758], ["O", 0.5269, 0.5189, 0.6228], ["N", 0.978, 0.9706, 0.758], ["Al", 0.6708, 0.6744, 0.9442], ["O", 0.1464, 0.3055, 0.6232], ["O", 0.9072, 0.9106, 0.8723], ["Si", 0.3275, 0.7119, 0.8991]]}, "definitions": "The barrier for holes is the channel's valence edge less the insulator's, and that for electrons is the insulator's conduction edge less the channel's. By our own rule, the glass's valence edge passes over one filled level for every 20 anions, which in oxides usually puts it 0.2 to 0.7 eV under the highest, and with nitrogen can put it further. Its conduction edge passes over up to as many empty levels that are spread over fewer than ten atoms.", "run_times": ["r²SCAN and HSE06 on the channel's crystal (8 atoms): 8 s on 16 vCPUs (Intel Xeon).", "melt, quench and vibrations of the glass with PET-MAD, 6 runs (124 atoms): 2,225 to 3,241 s each on 4 vCPUs (AMD EPYC).", "r²SCAN relaxation of the glass in the DFT code, 6 runs (124 atoms): 115 to 308 s each on 16 vCPUs (AMD EPYC, Intel Xeon).", "levels of the glass in the DFT code, once with HSE06 and twice with dielectric-dependent PBE0, 6 runs (124 atoms): 202 to 381 s each on 16 vCPUs (AMD EPYC, Intel Xeon).", "melt and quench of the insulator on the channel with PET-MAD, 10 runs (293 atoms): 526 to 2,030 s each on 16 vCPUs (AMD EPYC, Intel Xeon).", "r²SCAN relaxation of the stack in the DFT code, 10 runs (389 atoms): 219 to 579 s each on 16 vCPUs (Intel Xeon)."]}